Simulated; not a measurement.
{"formula": "Mg3In2Ga", "space_group": "Cmmm", "property": "optical response and colour of a metal", "method": {"name": "r²SCAN", "program": "dft", "known_error": "In our tests on 21 metals, its reflectance near 633 nm missed the measured one by 4 percentage points in the median, but by 19 to 28 in copper, TiN and AuAl₂, and in an earlier test by 38 in VN."}, "notes": ["The spectrum is that of independent particles, without local fields or spin–orbit coupling. The free electrons' damping isn't calculated, but taken as 0.1 eV. The transitions between bands are smeared by 0.1 eV, and their lifetimes, which would smooth peaks and dips, are left out.", "A reflectance is a flat surface's at normal incidence, and the colour is that of its mirror reflection in daylight. They and ε are means over polarisations. The film is free-standing and has that mean ε, and the sunlight is AM1.5G. The sphere is far smaller than the wavelength, and a value for a range is a mean over photon energy.", "The lowest plasmon is taken as the first energy at which ε₁ rises through zero with an ε₂ under 2, or under 5 if that zero is sharp. The strongest peak of energy loss can lie far higher. Over 8 eV ε₁ often grazes zero, so the plasmon can be many eV wide, and another zero could have counted. Its energy hasn't been tested against measurement."], "structure": {"cell": {"a": 4.417, "b": 13.491, "c": 8.585}, "sites": [["Mg", "4k", 0, 0, 0.2594], ["Mg", "8n", 0, 0.3303, 0.2678], ["In", "2b", 0.5, 0, 0], ["In", "2c", 0.5, 0, 0.5], ["In", "4i", 0, 0.167, 0], ["Ga", "4j", 0, 0.1675, 0.5]], "relaxed_in": "r²SCAN", "starting_structure": "a calculated one from the Alexandria database"}, "values": {"unscreened_plasma_energy_of_free_electrons_eV": 9.09, "least_unscreened_plasma_energy_over_polarisations_eV": 8.41, "polarisation_of_plasmon_and_onset": "along b", "lowest_plasmon_eV": 11.97, "interband_onset_eV": null, "reflectance_percent": {"450 nm": 82, "550 nm": 81, "633 nm": 74, "650 nm": 73}, "permittivity_at_633_nm": {"ε1": -20, "ε2": 35}, "interband_ε2": {"0.5 eV": 19, "0.75 eV": 13, "1 eV": 26, "1.25 eV": 27, "1.5 eV": 13, "2 eV": 33, "3 eV": 8.9, "5 eV": 1.5}, "plasmonic_quality_−ε1/ε2_at_633_nm": 0.57, "colour_CIELAB": {"L*": 92, "a*": -3, "b*": -1, "C*": 4}, "sunlight_absorbed_by_an_opaque_piece_percent": 17, "daylight_through_a_10_nm_film_percent": 12, "width_of_hyperbolic_range_eV": 0.07, "absorption_of_a_small_sphere_in_water_um2_per_um3": {"400 to 700 nm": 6.6, "700 to 1350 nm": 2.8}, "mean_interband_ε2_from_800_to_2500_nm": 20}, "ground_state": {"method": "r²SCAN", "program": "dft", "energy_above_hull_meV_per_atom": 26, "magnetic_order": "none"}, "notes_on_the_results": {"notes": ["The free electrons' plasma energy is 9.09 eV (9.4 along a, 9.4 along b and 8.4 along c). The plasmon is given for light polarised along b, where the crystal conducts best. With the transitions between bands, the lowest plasmon lies at 11.97 eV, where that polarisation's ε₁ rises through zero and ε₂, with the free electrons' part, is 0.08.", "Up to 8 eV, the mean ε₂ of the transitions between bands has local peaks of 28 at 1.1 eV and 34 at 2.0 eV. For light polarised along b, the ε₂ of the transitions between bands is already over 1 at 0.3 eV, the lowest energy that is looked at, so no onset is given. A clear window, in which it stays under 1 just above the plasmon, is looked for only where the plasmon lies under 5 eV.", "At 633 nm, depending on the polarisation, it reflects 76% along a, 78% along b and 70% along c, a contrast of 8 points.", "Between 0.5 and 5 eV, a small sphere of it in water absorbs with its most prominent peak at 1.56 eV, where its cross-section for each volume is 13 μm² per μm³ and ε is −4.2 + 4.8i for the polarisation that absorbs most. By 5 eV that cross-section has risen further, to 84. The sphere's plasmon needs ε₁ near −3.5 and a small ε₂.", "From 1.65 eV to 1.72 eV the crystal is hyperbolic: ε₁ is negative for one polarisation and positive for another, and in both larger in size than ε₂. The loss matters least at 1.68 eV, where ε is −29 + 17i along a, −32 + 18i along b and 13 + 11i along c. Its lower end is set by the positive ε₁, and just beyond it ε is 6.9 + 7.0i along c. Its upper end is set by the positive ε₁, and just beyond it ε is 20 + 20i along c."]}, "run_times": {"this_property": ["r²SCAN single point with independent-particle optics (12 atoms, 240 k-points, 60-point k-mesh for the optics, 146 bands, k·p interpolation between the k-points): 3.1 min on 4 vCPUs (AMD EPYC)."]}}